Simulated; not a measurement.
{"series": "Loss of PF3 from M(PF3)4 as a neutral molecule, in the gas", "what_changes": "the central atom, M", "about": "These values are gathered from the members' own records, and the series may have further members that aren't given here. A pair of members is compared in the methods that have both. The methods disagree on it if two put it in opposite orders, each by more than any stated margin, and it's otherwise too close to tell if one is within that margin. Signs are counted likewise. A percentage is null where the mean size is within the margin. Agreement between methods doesn't show that they're right.", "quantities": [{"quantity": "the reaction's enthalpy at 298 K, in kJ/mol", "methods_and_checks": ["Single points, in Gaussian bases, on PBE0-D3(BJ) structures, with shared vibrational and spin–orbit terms. CCSD(T) is in a triple-zeta basis, with MP2's correction to quadruple zeta. A member may never have been made. The check that follows covers only the members that are marked as within it. On 25 measured binding enthalpies of neutral ligands (mostly CO on transition metals, and amines and ethers on group 13), ωB97M-V is off by a mean of 13 kJ/mol (12%), and misses the marks that were set beforehand."], "members": [{"member": "Cr(PF3)4", "note": "It's within the check. ωB97M-V's reaction energy is 50 kJ/mol below CCSD(T)'s 183 (both electronic), so the main value is unsure. The methods disagree on the spin of Cr(PF3)3: the singlet is lower in r²SCAN-D4 and ωB97M(2). Every value is for the quintet. Its own record has more doubts.", "ωB97M-V": 123.6, "PBE0-D3(BJ)": 120.4, "r²SCAN-D4": 162.7, "ωB97M(2)": 238.3, "CCSD(T)": 174.0}, {"member": "Mo(PF3)4", "note": "It's within the check.", "ωB97M-V": 139.0, "PBE0-D3(BJ)": 152.5, "r²SCAN-D4": 150.9, "ωB97M(2)": 147.5, "CCSD(T)": 141.2}, {"member": "W(PF3)4", "note": "It's within the check.", "ωB97M-V": 169.1, "PBE0-D3(BJ)": 182.3, "r²SCAN-D4": 182.2, "ωB97M(2)": 176.6, "CCSD(T)": 165.3}, {"member": "Fe(PF3)4", "note": "It's within the check.", "ωB97M-V": 132.0, "PBE0-D3(BJ)": 146.6, "r²SCAN-D4": 165.4, "ωB97M(2)": 183.5}, {"member": "Ru(PF3)4", "note": "It's within the check. In ωB97M-V the triplet of Ru(PF3)3 is only 7 kJ/mol higher, which is too little to be sure of its spin.", "ωB97M-V": 174.9, "PBE0-D3(BJ)": 187.4, "r²SCAN-D4": 188.2, "ωB97M(2)": 188.0, "CCSD(T)": 180.4}, {"member": "Os(PF3)4", "note": "It's within the check. In ωB97M-V the triplet of Os(PF3)3 is only 14 kJ/mol higher, which is too little to be sure of its spin.", "ωB97M-V": 218.2, "PBE0-D3(BJ)": 229.3, "r²SCAN-D4": 229.4, "ωB97M(2)": 226.7, "CCSD(T)": 213.6}, {"member": "Ni(PF3)4", "note": "It's within the check. ", "ωB97M-V": 139.8, "PBE0-D3(BJ)": 151.9, "r²SCAN-D4": 174.3, "ωB97M(2)": 187.9, "CCSD(T)": 159.0}, {"member": "Pd(PF3)4", "ωB97M-V": 78.8, "PBE0-D3(BJ)": 87.6, "r²SCAN-D4": 97.1, "ωB97M(2)": 92.5, "CCSD(T)": 86.5}, {"member": "Pt(PF3)4", "ωB97M-V": 114.6, "PBE0-D3(BJ)": 123.2, "r²SCAN-D4": 128.3, "ωB97M(2)": 123.7, "CCSD(T)": 112.0}], "agreement": {"margin": 4.0, "all methods": {"on_each_member's_sign": {"agree": 9, "disagree": 0}, "on_each_pair's_order": {"agree": 24, "disagree": 9, "too_close_to_tell": 3}}, "PBE0-D3(BJ) against ωB97M-V": {"on_each_member's_sign": {"agree": 9, "disagree": 0}, "on_each_pair's_order": {"agree": 34, "disagree": 0, "too_close_to_tell": 2}, "mean_difference": 10.1, "mean_absolute_difference_as_percent_of_the_mean_size": 7.6, "mean_absolute_difference_in_changes_between_members_as_percent_of_their_mean_size": 11.5}, "r²SCAN-D4 against ωB97M-V": {"on_each_member's_sign": {"agree": 9, "disagree": 0}, "on_each_pair's_order": {"agree": 32, "disagree": 2, "too_close_to_tell": 2}, "mean_difference": 20.9, "mean_absolute_difference_as_percent_of_the_mean_size": 14.6, "mean_absolute_difference_in_changes_between_members_as_percent_of_their_mean_size": 26.9}, "ωB97M(2) against ωB97M-V": {"on_each_member's_sign": {"agree": 9, "disagree": 0}, "on_each_pair's_order": {"agree": 25, "disagree": 9, "too_close_to_tell": 2}, "mean_difference": 30.5, "mean_absolute_difference_as_percent_of_the_mean_size": 21.3, "mean_absolute_difference_in_changes_between_members_as_percent_of_their_mean_size": 76.6}, "CCSD(T) against ωB97M-V": {"on_each_member's_sign": {"agree": 8, "disagree": 0}, "on_each_pair's_order": {"agree": 24, "disagree": 3, "too_close_to_tell": 1}, "mean_difference": 9.25, "mean_absolute_difference_as_percent_of_the_mean_size": 8.3, "mean_absolute_difference_in_changes_between_members_as_percent_of_their_mean_size": 37.8}}}, {"quantity": "the length of the bond that breaks, in Å", "methods_and_checks": ["Relaxed in PBE0-D3(BJ), in the DFT code. On 33 measured gas-phase bond lengths, PBE0-D3(BJ) is off by a mean of 0.009 Å (0.5%), and passes the marks that were set beforehand."], "members": [{"member": "Cr(PF3)4", "PBE0-D3(BJ)": 2.206}, {"member": "Mo(PF3)4", "PBE0-D3(BJ)": 2.345}, {"member": "W(PF3)4", "PBE0-D3(BJ)": 2.339}, {"member": "Fe(PF3)4", "PBE0-D3(BJ)": 2.146}, {"member": "Ru(PF3)4", "PBE0-D3(BJ)": 2.236}, {"member": "Os(PF3)4", "PBE0-D3(BJ)": 2.237}, {"member": "Ni(PF3)4", "PBE0-D3(BJ)": 2.074}, {"member": "Pd(PF3)4", "PBE0-D3(BJ)": 2.268}, {"member": "Pt(PF3)4", "PBE0-D3(BJ)": 2.226}]}]}